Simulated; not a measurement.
{"formula": "LiBa4Pa3S12", "space_group": "Im-3m", "property": "Bader charges", "method": {"name": "r²SCAN+rVV10, with Bader's analysis of the density", "program": "our DFT code", "known_error": "In our tests on over 100 crystals, our DFT code's and VASP's mean charges of an element differed by 0.01 e in the median, and by about 0.3 e at most, in perchlorates, where our DFT code's match a calculation with all the electrons."}, "notes": ["A Bader charge is not an oxidation state: in a salt it's usually smaller, and in an alloy it also counts how the atoms share the space.", "Our own script averages the atoms' charges, and gives any maximum of the density on a bond between two like atoms of a non-metal or metalloid to those atoms.", "The values leave out spin–orbit coupling.", "The remaining notes are on the crystal's structure and ground state.", "Few compounds of Pa have been made, so a missing competing phase is likelier than usual.", "The gap in r²SCAN+rVV10 is typically 20 to 30% too narrow, by our tests.", "With spin–orbit coupling a gap in r²SCAN+rVV10 is usually too narrow, so it needn't be nearer the real one than the gap without."], "structure": {"cell": {"a": 10.348}, "sites": [["Li", "2a", 0, 0, 0], ["Ba", "8c", 0.25, 0.25, 0.25], ["Pa", "6b", 0, 0.5, 0.5], ["S", "12d", 0.25, 0, 0.5], ["S", "12e", 0.2536, 0, 0]], "relaxed_in": "r²SCAN+rVV10", "starting_structure": "a calculated one from the Alexandria database"}, "values": {"mean_charges_e": {"Li": 0.9, "Ba": 1.6, "Pa": 2.3, "S": -1.18}, "mean_basin_volumes_Å3": {"Li": 3.7, "Ba": 29.9, "Pa": 17.6, "S": 31.5}}, "ground_state": {"method": "r²SCAN+rVV10", "program": "our DFT code", "energy_above_hull_meV_per_atom": 55, "magnetic_order": "none"}, "run_times": {"this_property": ["Our DFT code, r²SCAN+rVV10 single point with Bader charges (20 atoms, 5×5×5 k-mesh): 73 s on 4 vCPUs (Intel Xeon)."]}}